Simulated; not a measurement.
{"formula": "Cs2AgNpI6", "space_group": "P-3m1", "property": "electric field gradients and quadrupole couplings", "method": {"name": "r²SCAN+U (U = 1 eV on Np)", "program": "dft", "known_error": "In our tests on 74 crystals, none a known magnet or with a U, 83 quadrupole couplings lay typically 10% from the measured ones, but small ones can be far off, and in four salts with nearly degenerate d orbitals Fe's Mössbauer splittings were mostly 1.6 to 3 times too large."}, "notes": ["The gradients are for atoms at rest. Vzz is the tensor's principal value of largest size. A coupling is the size of eQVzz/h, for the isotope's tabulated quadrupole moment Q (Stone, IAEA, INDC(NDS)-0833, 2021).", "Spin–orbit coupling is left out, which can move the gradients at and beside Np and I. In our tests it moved some heavy elements' by next to nothing, and Bi's in Bi₂Se₃ by over half.", "The gradients are those of the magnetic state, whose order, uneven filling of the orbitals or slight distortion can give a site a gradient or an asymmetry that the structure's symmetry forbids. Where it makes a site's atoms differ, the largest is given. An NQR line leaves out the hyperfine field of that order, which would split it.", "The remaining notes are on the crystal's structure and ground state.", "The ground state's moments on neptunium are the spins alone, without the orbital moments that spin–orbit coupling brings. The real moments on neptunium, and their order, may be quite different, or they may vanish.", "With spin–orbit coupling a gap in r²SCAN+U is usually too narrow, so it needn't be nearer the real one than the gap without.", "r²SCAN+U can choose the wrong magnetic order, or give one to a crystal that really has none."], "caution": "Some of these results are doubtful; see the notes after them.", "values": {"sites": {"Cs": {"Vzz_1e21_V_per_m2": 0.99, "asymmetry": 0.0, "isotope": "133Cs", "quadrupole_coupling_size_MHz": 0.082, "highest_NQR_line_MHz": 0.018}, "Ag": {"Vzz_1e21_V_per_m2": 1.41, "asymmetry": 0.0}, "Np": {"Vzz_1e21_V_per_m2": null}, "I": {"Vzz_1e21_V_per_m2": -10.8, "asymmetry": 0.95, "Vzz_axis": "at right angles to c", "isotope": "127I", "quadrupole_coupling_size_MHz": 179, "highest_NQR_line_MHz": 47.8}}}, "structure": {"cell": {"a": 8.531, "c": 7.2}, "sites": [["Cs", "2d", "1/3", "2/3", 0.2508], ["Ag", "1a", 0, 0, 0], ["Np", "1b", 0, 0, 0.5], ["I", "6i", 0.1705, 0.8295, 0.7549]], "relaxed_in": "r²SCAN+U (U = 1 eV on Np)", "starting_structure": "a calculated one from the Alexandria database"}, "ground_state": {"method": "r²SCAN+U", "program": "dft", "energy_above_hull_meV_per_atom": 0, "magnetic_order": "ferromagnetic", "kind_of_order_is_decided_in_this_method": false}, "notes_on_the_results": {"notes": ["In 10²¹ V/m², Vzz comes out as −7.31 (asymmetry 0.00) at Np. That isn't given as a value, since the f shell may be partly filled, and this calculation can't be relied on for which of its orbitals are filled.", "By Löwdin's projections, I's p orbital along the axis of Vzz holds 1.84 electrons, and the two across it 1.76 each on average. These counts move charge from anions to cations, so they compare only between sites with like neighbours, and to about 0.03 electron. In our tests an imbalance of under 0.2 electron followed the gradient poorly.", "Where the asymmetry is near 1, Vzz's sign and axis say little.", "The remaining notes are on the crystal's structure and ground state.", "The magnetic order is undecided, since the lowest states are too close to rank with confidence. The spins lie 7.2 Å or more apart and hardly couple, so they would be paramagnetic at all but the lowest temperatures.", "The electrons with a U may settle in several states, and this is the lowest that a search found in this cell."]}, "run_times": {"this_property": ["r²SCAN+U single point with electric field gradients (10 atoms, 144 k-points, spin-polarised): 30 s on 16 vCPUs (Intel Xeon).", "r²SCAN+U single point (10 atoms, 144 k-points, spin-polarised): 39 s on 16 vCPUs (Intel Xeon).", "Together these used 18 vCPU-minutes."]}}